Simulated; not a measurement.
{"molecule": "CF2CFCF2", "what": "The cross section and rate for the ionisation of pentafluoroallyl radical by electrons, with its polarisability, in the gas", "formula": "C3F5", "smiles": "F[C](F)C(F)=C(F)F", "about": "Each species is calculated as one molecule in vacuum, in its lowest form found. Molecules are chosen to fill series, and some have never been made.", "series": ["The ions of perfluorinated radicals, in the gas"], "method": {"structure": "The lowest form found of the neutral, a doublet, from starts that the learned potential OrbMol-v2 proposed. It was relaxed in ωB97X-D3(BJ), in PySCF.", "cross_section": "The binary-encounter-Bethe (BEB) model of Kim and Rudd (Phys. Rev. A 50, 3954), a formula with no fitted constant, on the binding and kinetic energies of Hartree–Fock orbitals from PySCF 2.15.1. Those are in def2-TZVP. The level with the largest share (100%) of the orbital that ωB97X-D3(BJ)'s ion lacks is moved to ωB97M-V's vertical ionisation energy, as is any that lies above that, and the others keep Hartree–Fock's energies, which are often too deep. The rates depend strongly on those levels, so they're rougher than the peak. It's the total over all the ions that a collision gives, but leaves out excitation followed by autoionisation. Orbitals of like energies are listed together.", "on_G₀W₀'s_levels": "The same sum, on ωB97X-D3(BJ)'s orbitals in that basis, with their binding energies from PySCF's G₀W₀ (density-fitted, by analytic continuation), and with no level moved. Each estimates a band of the photoelectron spectrum, without spin–orbit coupling, though beyond about 20 eV a real band often breaks up into satellites. Levels that DFT puts deeper than 40 eV only keep DFT's energies, and are marked so. A level's make-up is Löwdin's, in the free atoms' orbitals. Each spin has levels of its own, which only roughly stand for the ion's multiplets.", "dipole_and_polarisability": "ωB97M-V without its VV10 term, in PySCF, with all electrons in x2c-TZVPPall and diffuse functions. The polarisability is the electronic part alone, from the dipole in small static fields."}, "checks_against_measurements": ["On 13 measured peak cross sections of main-group molecules (etchants, CO2 and halides of Si, Ga, Ge and Sn), BEB on Hartree–Fock's levels is off by a mean of 1.54 Å² (20.6%), and it misses the limits that were set beforehand (20% in values, 50% in their differences, and 85% of those with the right sign). Its mean signed error is -9.8%, and its largest is 3.71 Å². Its differences between related molecules are 38% off, and 10 of the 11 that are clearly not zero have the right sign. On those 13, BEB on G₀W₀'s levels is off by 22.7%, and misses the limits too. On 7 more (alcohols, oxides of nitrogen and C2H2), which are too few to judge, the two are off by 12.5% and 20.6%, or 16.1% and 19.5% with a rough value for SiMe4.", "The rates, and the cross sections away from the peak, aren't checked.", "On 240 measured photoelectron bands up to 20 eV, of 50 small closed-shell molecules with no metal (matched in order), G₀W₀ is off by a mean of 0.24 eV (1.6%) and at most 1.0 eV, which passes the limit of 3% that was set beforehand. On 58 measured first bands of closed shells, many with heavy atoms, G₀W₀ is off by a mean of 0.15 eV (1.3%) and at most 0.5 eV, which passes the limit of 3% that was set beforehand. Radicals' aren't checked.", "On 16 measured polarisabilities (of hydrides, halides, three metallocenes and OsO4), ωB97M-V is off by a mean of 0.31 Å³ (3.6%), which passes the limit of 6% that was set beforehand, as do its trends. It had no case like this one, so this counts as unchecked."], "vertical_ionisation_energy_eV": {"ωB97M-V": 8.04, "PBE0-D3(BJ)": 8.18, "r²SCAN-D4": 8.02, "B2GP-PLYP-D3(BJ)": 8.06, "CCSD(T)": 8.16}, "Hartree–Fock_orbitals_[binding_eV,kinetic_eV,electrons]": [[9.9, 60.9, 1, "moved to the ionisation energy"], [12.2, 50.9, 1], [13.2, 58.8, 1], [17.4, 81.7, 2], [18.6, 91.6, 3], [19.0, 86.7, 5], [19.6, 86.9, 4], [20.0, 85.1, 2], [20.5, 76.7, 1], [21.2, 68.3, 1], [21.3, 80.3, 2], [22.0, 77.2, 3], [22.4, 65.9, 1], [22.8, 75.0, 2], [23.3, 68.1, 2], [24.5, 77.9, 2], [26.4, 68.6, 1], [27.7, 68.3, 1], [30.8, 58.0, 2], [45.3, 103.7, 6], [46.8, 95.9, 4], [310.7, 436.0, 6], [717.4, 1013.4, 10]], "BEB_cross_section_Å²": {"10 eV": 0.141, "12 eV": 0.28, "15 eV": 0.58, "20 eV": 1.17, "30 eV": 3.56, "50 eV": 6.72, "70 eV": 8.17, "100 eV": 8.9, "200 eV": 8.29, "500 eV": 5.54, "1000 eV": 3.55}, "its_peak": {"eV": 117, "Å²": 8.97}, "BEB_rate_coefficient_for_Maxwellian_electrons_m³_per_s": {"kT = 2 eV": {"value": 1.6e-16, "with_the_methods'_highest_and_lowest_ionisation_energies": [1.4e-16, 1.6e-16]}, "kT = 3 eV": {"value": 9.6e-16, "with_the_methods'_highest_and_lowest_ionisation_energies": [9.1e-16, 9.7e-16]}, "kT = 5 eV": {"value": 5.9e-15, "with_the_methods'_highest_and_lowest_ionisation_energies": [5.7e-15, 5.9e-15]}, "kT = 10 eV": {"value": 3.7e-14, "with_the_methods'_highest_and_lowest_ionisation_energies": [3.7e-14, 3.7e-14]}}, "on_G₀W₀'s_levels": {"G₀W₀_levels_[binding_eV,kinetic_eV,electrons,make-up]": [[8.2, 64.5, 1, "69% C 2p, 26% F 2p"], [11.0, 59.3, 1, "59% C 2p, 36% F 2p"], [11.7, 64.8, 1, "52% C 2p, 43% F 2p"], [15.4, 87.9, 2, "84% F 2p"], [16.2, 93.0, 2, "96% F 2p"], [16.5, 90.5, 4, "99% F 2p"], [17.1, 86.5, 7, "94% F 2p"], [17.3, 80.5, 1, "89% F 2p"], [18.3, 73.2, 1, "80% F 2p"], [18.8, 61.9, 1, "63% F 2p, 34% C 2p"], [18.9, 70.6, 1, "74% F 2p, 25% C 2p"], [19.3, 60.7, 1, "59% F 2p, 38% C 2p"], [19.4, 81.6, 2, "80% F 2p"], [20.0, 80.3, 2, "76% F 2p"], [20.8, 77.0, 2, "71% F 2p"], [21.0, 68.6, 2, "59% F 2p, 33% C 2p"], [22.1, 81.1, 2, "68% F 2p"], [23.8, 70.3, 1, "36% F 2p, 26% C 2p"], [24.3, 70.4, 1, "34% F 2p, 26% C 2p"], [26.8, 60.0, 2, "46% C 2s, 29% C 2p"], [39.0, 104.0, 6, "79% F 2s"], [40.6, 94.9, 4, "72% F 2s"], [284.2, 435.6, 6, "99% C 1s", "DFT's"], [675.5, 1012.8, 10, "100% F 1s", "DFT's"]], "BEB_cross_section_Å²": {"10 eV": 0.116, "12 eV": 0.287, "15 eV": 0.645, "20 eV": 1.75, "30 eV": 4.85, "50 eV": 8.44, "70 eV": 9.97, "100 eV": 10.7, "200 eV": 9.73, "500 eV": 6.41, "1000 eV": 4.08}, "its_peak": {"eV": 110, "Å²": 10.7}, "BEB_rate_coefficient_for_Maxwellian_electrons_m³_per_s": {"kT = 2 eV": 1.6e-16, "kT = 3 eV": 1.1e-15, "kT = 5 eV": 7.6e-15, "kT = 10 eV": 4.9e-14}, "agreement": "Its first level, at 8.22 eV, is 2% above ωB97M-V's vertical ionisation energy. Its peak is 19% above that on Hartree–Fock's levels, and its rate at kT = 3 eV is 17% above theirs."}, "in_ωB97M-V": {"dipole_moment_D": 0.33, "mean_polarisability_Å³": 6.61}, "atoms_in_ωB97X-D3(BJ)_Å": "F 0.000 0.000 0.000; C -0.158 1.001 0.839; F -1.416 1.230 1.146; C 0.863 1.850 1.211; F 0.541 2.836 2.062; C 2.178 1.792 0.806; F 2.645 0.881 -0.021; F 3.117 2.548 1.332", "run_times": ["ωB97X-D3(BJ) relaxations of a neutral species, with its vibrations, and its single points in four functionals and with spin–orbit coupling, and its ions at that structure, its Hartree–Fock orbitals and its dipole in small fields, in PySCF (8 atoms): 870 s on 8 vCPUs (AMD EPYC).", "ωB97X-D3(BJ) single points of a neutral and its cation, with the neutral's Hartree–Fock orbitals and G0W0 levels, in PySCF (8 atoms): 76 s on 4 vCPUs (AMD EPYC)."]}